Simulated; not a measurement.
{"formula": "K2PdP2", "space_group": "Cmcm", "property": "surface energy and band edges", "of": {"face": "(1 3 0)", "termination": "half a plane of P, with K at 0.52 Å beneath it as cut"}, "method": {"name": "r²SCAN+rVV10 on a slab", "program": "dft"}, "notes": ["The cut leaves half of one plane on each side, and a face that ends in a whole plane can have very different values.", "The cut breaks 23.3 K–P (3.23 to 3.60 Å) bonds per nm², for the two new faces together.", "The slab is bare and stoichiometric. A learned potential (PET-OMat) chose its cut and starting positions, from which r²SCAN+rVV10 relaxed it, with its middle held."], "caution": "Some of these results are doubtful; see the notes after them.", "structure": {"cell": {"a": 6.281, "b": 14.015, "c": 5.838}, "sites": [["K", "4c", 0, 0.2098, 0.25], ["K", "4c", 0, 0.5797, 0.25], ["Pd", "4a", 0, 0, 0], ["P", "8g", 0.1726, 0.8876, 0.25]], "relaxed_in": "r²SCAN+rVV10", "starting_structure": "a calculated one from the Materials Project", "slab": {"atoms": 50, "thickness_A": 18.7, "surface_cell": {"a": 5.84, "b": 11.74, "gamma": 90.0}}}, "values": {"surface_energy_J_per_m2": null, "ionisation_energy_eV": null, "electron_affinity_eV": null}, "ground_state": {"method": "r²SCAN+rVV10", "program": "dft", "energy_above_hull_meV_per_atom": 0, "magnetic_order": "none"}, "notes_on_the_results": {"notes": ["More than 3.5 Å below the face, neighbouring atoms move 0.7 Å against each other as the slab relaxes, so it may no longer be a piece of this crystal. So its figures are unreliable, and none is given as a value.", "The remaining notes are on the crystal's structure and ground state.", "At its size, the gap in r²SCAN+rVV10 is typically 20 to 40% too narrow, by our tests, and can be under half the real one."], "on_the_method": {"known_error": "None applies, since it gives no value."}}, "run_times": {"this_property": ["The learned potential PET-OMat, first guess at the structure, which DFT may not use (10 atoms): 10 s on 4 vCPUs (AMD EPYC).", "The learned potential PET-OMat, screening and relaxations of candidate slabs, 3 runs (at most 128 atoms): from 67 s (1 face) to 6.9 min (14 faces) on 16 vCPUs (AMD EPYC), summing to 11 min.", "r²SCAN+rVV10 relaxation in a fixed cell, 7 runs (cell with vacuum): from 11 s (20 atoms, 9 k-points, 5 steps) to 82 s (50 atoms, 28 k-points, 7 steps) on 16 vCPUs (AMD EPYC), summing to 3.6 min.", "r²SCAN+rVV10 single point, 10 runs: from 7 s (20 atoms, 25 k-points, cell with vacuum) to 2.0 min (50 atoms, 50 k-points, cell with vacuum) on 16 vCPUs (AMD EPYC), summing to 6.6 min.", "r²SCAN+rVV10 single point, 4 runs: from 11 s (10 atoms, 5×5×5 k-mesh) to 20 s (20 atoms, 9 k-points, cell with vacuum) on 4 vCPUs (AMD EPYC), summing to 54 s.", "r²SCAN+rVV10 single point with band energies, 3 runs (cell with vacuum): from 30 s (30 atoms, 25 k-points, bands at 22 k-points) to 81 s (50 atoms, 50 k-points, bands at 18 k-points) on 16 vCPUs (AMD EPYC), summing to 2.7 min.", "r²SCAN+rVV10 single point with band energies, 2 runs (10 atoms, bands at 1 k-point): 7 s (36 k-points) and 9 s (75 k-points) on 4 vCPUs (AMD EPYC).", "HSE06 single point with band energies (10 atoms, 75 k-points, bands at 7 k-points): 18 s on 16 vCPUs (AMD EPYC).", "HSE06 single point, 2 runs (9 k-points, cell with vacuum): 22 s (20 atoms) and 55 s (30 atoms) on 16 vCPUs (AMD EPYC).", "Together these used 6.9 vCPU-hours.", "These runs were for 4 cuts of its faces together."]}}